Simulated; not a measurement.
{"formula": "Ba2LaCu5S6", "space_group": "C2/m", "property": "electric field gradients and quadrupole couplings", "method": {"name": "r²SCAN", "program": "dft", "known_error": "In our tests on 74 crystals, 83 quadrupole couplings of various elements lay typically 10% from the measured ones, and within 25% four times in five, though small ones can be far off."}, "notes": ["The gradients are for atoms at rest. Vzz is the tensor's principal value of largest size. A coupling is the size of eQVzz/h, for the isotope's tabulated quadrupole moment Q (Stone, IAEA, INDC(NDS)-0833, 2021). A site's number counts its element's sites in the structure's order.", "The remaining notes are on the crystal's structure and ground state.", "r²SCAN puts Cu's and Ag's filled d levels too high, so such a compound's gap is typically 0.6 to 1.1 eV too narrow, and can close."], "caution": "Some of these results are doubtful; see the notes after them.", "structure": {"cell": {"a": 13.824, "b": 4.088, "c": 10.349, "beta": 91.73}, "sites": [["Ba", "4i", 0.2619, 0, 0.7644], ["La", "2a", 0, 0, 0], ["Cu", "2d", 0, 0.5, 0.5], ["Cu", "4i", 0.1121, 0, 0.4749], ["Cu", "4i", 0.4667, 0, 0.252], ["S", "4i", 0.0612, 0, 0.2641], ["S", "4i", 0.3498, 0, 0.4286], ["S", "4i", 0.3637, 0, 0.0679]], "relaxed_in": "r²SCAN", "starting_structure": "a guess, made by putting other elements into another crystal's structure, and relaxing or resizing it with learned potentials"}, "values": {"sites": {"Ba": {"Vzz_1e21_V_per_m2": -1.65, "asymmetry": 0.36, "isotope": "137Ba", "quadrupole_coupling_size_MHz": 9.41, "highest_NQR_line_MHz": 4.81}, "La": {"Vzz_1e21_V_per_m2": 3.28, "asymmetry": 0.1, "isotope": "139La", "quadrupole_coupling_size_MHz": 16.3, "highest_NQR_line_MHz": 3.5}, "Cu1": {"Vzz_1e21_V_per_m2": -6.87, "asymmetry": 0.39, "Vzz_axis": "towards a neighbouring S", "isotope": "63Cu", "quadrupole_coupling_size_MHz": 36.6, "highest_NQR_line_MHz": 18.7}, "Cu2": {"Vzz_1e21_V_per_m2": 8.55, "asymmetry": 0.17, "Vzz_axis": "at 89° to its shortest bond (to S)", "isotope": "63Cu", "quadrupole_coupling_size_MHz": 45.5, "highest_NQR_line_MHz": 22.9}, "Cu3": {"Vzz_1e21_V_per_m2": 0.63, "asymmetry": 0.47, "Vzz_axis": "towards a neighbouring S", "isotope": "63Cu", "quadrupole_coupling_size_MHz": 3.37, "highest_NQR_line_MHz": 1.74}, "S1": {"Vzz_1e21_V_per_m2": 2.87, "asymmetry": 0.88, "isotope": "33S", "quadrupole_coupling_size_MHz": 4.82, "highest_NQR_line_MHz": 2.7}, "S2": {"Vzz_1e21_V_per_m2": -3.14, "asymmetry": 0.15, "isotope": "33S", "quadrupole_coupling_size_MHz": 5.26, "highest_NQR_line_MHz": 2.64}, "S3": {"Vzz_1e21_V_per_m2": 4.99, "asymmetry": 0.2, "isotope": "33S", "quadrupole_coupling_size_MHz": 8.37, "highest_NQR_line_MHz": 4.21}}}, "ground_state": {"method": "r²SCAN", "program": "dft", "energy_above_hull_meV_per_atom": 5, "magnetic_order": "none"}, "notes_on_the_results": {"notes": ["By Löwdin's projections, Cu1's d orbitals hold 9.78 electrons, and dxy + dx²−y² − (dxz + dyz)/2 − dz² is +0.13, with z along the axis of Vzz; Cu2's d orbitals hold 9.81 electrons, and dxy + dx²−y² − (dxz + dyz)/2 − dz² is −0.02, with z along the axis of Vzz; Cu3's d orbitals hold 9.80 electrons, and dxy + dx²−y² − (dxz + dyz)/2 − dz² is −0.01, with z along the axis of Vzz. These counts move charge from anions to cations, so they compare only between sites with like neighbours, and to about 0.03 electron. A positive imbalance makes Vzz more positive, but uneven p orbitals, which aren't counted, often outweigh it.", "Where the asymmetry is near 1, Vzz's sign and axis say little."]}, "run_times": {"this_property": ["r²SCAN single point with electric field gradients (14 atoms, 144 k-points): 11 s on 16 vCPUs (AMD EPYC).", "r²SCAN single point (14 atoms, 144 k-points): 14 s on 16 vCPUs (AMD EPYC).", "Together these used 6.7 vCPU-minutes."]}}